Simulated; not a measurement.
{"formula": "CaFeN3", "space_group": "Pmma", "property": "Bader charges", "method": {"name": "r²SCAN, with Bader's analysis of the density", "program": "our DFT code", "known_error": "In our tests on over 100 crystals, our DFT code's and VASP's mean charges of an element differed by 0.01 e in the median, and by about 0.3 e at most, in perchlorates, where our DFT code's match a calculation with all the electrons."}, "notes": ["Sites are numbered by element in the order of the structure's list, and are given only where an element's atoms differ by 0.05 e or more.", "A Bader charge is not an oxidation state: in a salt it's usually smaller, and in an alloy it also counts how the atoms share the space.", "Our own script averages the atoms' charges, and gives any maximum of the density on a bond between two like atoms of a non-metal or metalloid to those atoms.", "Electrons between the atoms, as in an electride, count as an atom's unless the density has a maximum there.", "The remaining notes are on the crystal's structure and ground state.", "r²SCAN can give a metal moments that are too large, or that the real one lacks, and can choose the wrong order."], "caution": "The crystal's structure or ground state is in some doubt; see the notes after the results.", "structure": {"cell": {"a": 5.735, "b": 6.698, "c": 7.168}, "sites": [["Ca", "2e", 0.25, 0, 0.1656], ["Ca", "2f", 0.25, 0.5, 0.1878], ["Fe", "4k", 0.25, 0.2831, 0.845], ["N", "4g", 0, 0.2547, 0], ["N", "4k", 0.25, 0.2388, 0.4351], ["N", "4k", 0.25, 0.2581, 0.5958]], "relaxed_in": "r²SCAN", "starting_structure": "a calculated one from the Alexandria database"}, "values": {"mean_charges_e": {"Ca": 1.51, "Fe": 0.91, "N": -0.8}, "charges_of_unlike_sites_e": {"N1": -1.58, "N2": -0.39, "N3": -0.44}, "mean_basin_volumes_Å3": {"Ca": 12.7, "Fe": 13.4, "N": 14.3}}, "ground_state": {"method": "r²SCAN", "program": "our DFT code", "energy_above_hull_meV_per_atom": 88, "magnetic_order": "antiferromagnetic"}, "notes_on_the_results": {"notes": ["The remaining notes are on the crystal's structure and ground state.", "The crystal's relaxation began in space group Pmma with 10 atoms in the primitive cell, and didn't keep that symmetry.", "Without a U, r²SCAN may turn an insulating nitride with moments into a metal: in our tests HSE06 opened a gap of over 0.3 eV in 12 of 40 such metals."]}, "run_times": {"this_property": ["Our DFT code, r²SCAN single point with Bader charges (40 atoms, 168 k-points, spin-polarised): 1.7 min on 16 vCPUs (AMD EPYC)."]}}